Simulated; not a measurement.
{"formula": "CaInBi4", "space_group": "Cmcm", "property": "orbital make-up of the electronic states", "method": {"name": "r²SCAN+rVV10, with Löwdin's projections of the states", "program": "our DFT code", "known_error": "In our tests on 61 crystals, our DFT code and VASP agreed within 0.05 eV on a centre and 1 point on a share nine times in ten, but another choice of orbitals often changes a share by 10 to 60% of itself, and typically moves a centre by 0.1 eV, or by 0.3 for an early metal's d and 0.7 for a metal's p."}, "notes": ["Our DFT code projects the states on free atoms' orbitals, made orthogonal by Löwdin's method, and our own script averages over energy, so counts and shares are approximate.", "A shell's centre is the mean energy of the middle 80% of its filled states, over all its element's atoms, and its marks are the means around their 10% and 90% points. Its count includes its share of the bonds, so a formally empty shell has one too.", "Energies are from the Fermi level, and states are counted down to −17 eV. A shell may have gaps between its marks, so its centre is a mean and needn't be a level. Weight in a distant band can pull a mark far out, and the centre too.", "Densities of states are of both spins, and are converged to about 5%, except beside narrow peaks and in dips. Those at the Fermi level are averaged over about 0.1 eV, so beside a steep edge they take in its tail.", "The rest of the states lies in shells that aren't named, such as most elements' outer s, or in no orbital, as between the atoms. Most metals' empty p shells aren't projected on, so their neighbours' counts and shares take in part of that weight.", "The empty d shell of Ca is projected on for the shares, and not for the counts.", "The d shell of Ca is wide enough to take in part of the neighbours' states, so its weight at the Fermi level can be too high.", "These states are calculated without spin–orbit coupling, which would split Bi 6p and In 5p."], "caution": "The crystal's structure or ground state is in some doubt; see the notes after the results.", "structure": {"cell": {"a": 6.66, "b": 18.138, "c": 6.235}, "sites": [["Ca", "4c", 0, 0.1795, 0.25], ["In", "4c", 0, 0.675, 0.25], ["Bi", "8g", 0.2382, 0.5149, 0.25], ["Bi", "8g", 0.2685, 0.3374, 0.25]], "relaxed_in": "r²SCAN+rVV10", "starting_structure": "a calculated one from the Alexandria database"}, "values": {"filled_shells": {"In 5s": {"electrons_per_atom": 1.6, "centre_eV": -4.74, "lower_mark_eV": -6.7, "upper_mark_eV": -1.1}, "In 5p": {"electrons_per_atom": 1.9, "centre_eV": null, "lower_mark_eV": null, "upper_mark_eV": -0.5}, "Bi 6s": {"electrons_per_atom": 1.8, "centre_eV": -10.85, "lower_mark_eV": -12.5, "upper_mark_eV": -6.4}, "Bi 6p": {"electrons_per_atom": 3.3, "centre_eV": -2.58, "lower_mark_eV": -6.3, "upper_mark_eV": -0.6}}, "states_at_the_fermi_level_per_eV_per_atom": 0.56, "mean_states_per_eV_per_atom_in_ranges_from_the_fermi_level": {"−1.5 to 0 eV": 0.53, "−0.3 to 0 eV": 0.56, "0 to 0.3 eV": 0.48, "0 to 1.5 eV": 0.5}, "shares_at_the_fermi_level_percent": {"Bi 6p": 65, "In 5p": 12, "Ca 3d": 11, "Bi 6s": 5, "In 5s": 3, "the rest": 3}, "states_at_the_fermi_level_per_eV_per_atom_of_its_element": {"Ca 3d": 0.37, "In 5s": 0.11, "In 5p": 0.39, "Bi 6s": 0.045, "Bi 6p": 0.55}}, "ground_state": {"method": "r²SCAN+rVV10", "program": "our DFT code", "energy_above_hull_meV_per_atom": 122, "magnetic_order": "none"}, "notes_on_the_results": {"notes": ["Part of In 5p lies far down, among the s bands, which pull its lower mark down to −11.1 eV, and can pull its centre too, which comes out at −3.20 eV, so neither is given as a value.", "Within 1.5 eV of the Fermi level the density of states, per eV and atom and averaged over about 0.1 eV, is highest (0.61) at −1.35 eV. Within 1.5 eV of the Fermi level it is lowest (0.44) at +0.60 eV.", "The remaining notes are on the crystal's structure and ground state.", "The crystal's relaxation moved far from the starting structure."]}, "run_times": {"this_property": ["Our DFT code, r²SCAN+rVV10 single point with density of states, 2 runs (12 atoms, 6×6×6 k-mesh, 11×11×11 k-mesh for the density of states): 70 to 77 s each on 16 vCPUs (Intel Xeon).", "Of these, the runs added for the analysis of the shells (methods run: r²SCAN+rVV10) used 19 vCPU-minutes.", "Of these, the runs added for the analysis of the Fermi level (methods run: r²SCAN+rVV10) used 21 vCPU-minutes.", "A calculation may also rest on runs that weren't added for it."]}}